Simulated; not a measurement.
{"formula": "Dy2Be2GeO7", "space_group": "P-42_1m", "property": "surface energy and band edges", "of": {"face": "(2 0 1)", "termination": "2 O, with O at 0.17 Å beneath it as cut"}, "method": {"name": "r²SCAN on a slab, with HSE06 for the band edges that are marked so", "program": "our DFT code", "known_error": "In our tests on ten faces, ionisation energies were on average 0.4 eV off in HSE06 and 0.8 in r²SCAN, and up to 1.1 and 1.7 too low (MgO), and seven faces' affinities 0.3 and 0.4 eV off on average, and up to 0.9 and 1.2; the surface energy is untested."}, "notes": ["The band edges are the crystal's own, and leave out the face's states in the gap.", "The cut breaks 11.2 Dy–O (2.25 to 2.57 Å), 4.5 Be–O (1.58 to 1.69 Å) and 2.2 Ge–O (1.74 Å) bonds per nm², for the two new faces together.", "The band edges leave out the 4f levels of Dy, which may really lie in the gap and set the ionisation energy or the affinity.", "The slab is bare and stoichiometric. A learned potential (PET-OMat) chose its cut and starting positions, from which r²SCAN relaxed it, with its middle held. A reconstruction may have been missed.", "The remaining notes are on the crystal's structure and ground state.", "Dy is calculated as trivalent, with its 4f electrons held in the core, so their moment and levels are left out. Its PAW file is pslibrary's, regenerated with an added f projector that was set by agreement with VASP.", "The gap in r²SCAN is usually too narrow, but the 4f levels that are left out, above all Pr's and Tb's, can really lie inside a wide gap, and make the real one narrower still."], "caution": "Some of these results are doubtful; see the notes after them.", "values": {"surface_energy_J_per_m2": 1.38, "ionisation_energy_eV": 6.86, "electron_affinity_eV": 1.57, "ionisation_energy_hse06_eV": 7.58, "electron_affinity_hse06_eV": 1.24, "gap_at_face_eV": 4.24, "filled_surface_states_above_valence_top_eV": 0.52, "empty_surface_states_below_conduction_bottom_eV": 0.54, "tensile_surface_stress_averaged_over_directions_N_per_m": 1.1, "outer_atoms_move_out_from_slab_middle_A": {"O": {"least": -0.32, "greatest": -0.09}}}, "structure": {"cell": {"a": 7.382, "c": 4.777}, "sites": [["Dy", "4e", 0.1582, 0.6582, 0.4945], ["Be", "4e", 0.3648, 0.8648, 0.0479], ["Ge", "2a", 0, 0, 0], ["O", "2c", 0, 0.5, 0.8145], ["O", "4e", 0.3578, 0.8578, 0.7177], ["O", "8f", 0.0811, 0.1712, 0.7832]], "relaxed_in": "r²SCAN", "starting_structure": "a measured one from the Crystallography Open Database", "slab": {"atoms": 144, "thickness_A": 17.5, "surface_cell": {"a": 7.38, "b": 12.07, "gamma": 90.0}}}, "ground_state": {"method": "r²SCAN", "program": "our DFT code", "energy_above_hull_meV_per_atom": 0, "magnetic_order_without_4f_moments": "none"}, "notes_on_the_results": {"notes": ["Relaxing moves O atoms by up to 1.1 Å, so the values are of a face that has rearranged, and may no longer end as it was cut."]}, "run_times": {"this_property": ["The learned potential PET-OMat, first guess at the structure, which DFT may not use (24 atoms): 10 s on 4 vCPUs (AMD EPYC).", "The learned potential PET-OMat, screening and relaxations of candidate slabs, 4 runs (at most 128 atoms): from 2.2 min (1 face) to 10 min (12 faces) on 16 vCPUs (AMD EPYC), summing to 20 min.", "Our DFT code, r²SCAN relaxation in a fixed cell, 8 runs (cell with vacuum): from 25 s (48 atoms, 12 k-points, 5 steps) to 2.1 min (96 atoms, 6 k-points, 8 steps) on 16 vCPUs (AMD EPYC), summing to 8.1 min.", "Our DFT code, r²SCAN single point, 14 runs: from 11 s (72 atoms, 4 k-points, cell with vacuum) to 3.6 min (72 atoms, 72 k-points, cell with vacuum) on 16 vCPUs (AMD EPYC), summing to 11 min.", "Our DFT code, r²SCAN single point, 5 runs: from 21 s (24 atoms, 50 k-points) to 33 s (48 atoms, 6 k-points, cell with vacuum) on 4 vCPUs (AMD EPYC), summing to 2.0 min.", "Our DFT code, r²SCAN single point with band energies, 4 runs (cell with vacuum): from 60 s (72 atoms, 15 k-points, bands at 22 k-points) to 2.6 min (144 atoms, 6 k-points, bands at 14 k-points) on 16 vCPUs (AMD EPYC), summing to 7.6 min.", "Our DFT code, r²SCAN single point with band energies, 2 runs (24 atoms, bands at 1 k-point): 14 s (36 k-points) and 14 s (45 k-points) on 4 vCPUs (AMD EPYC).", "Our DFT code, HSE06 single point with band energies (24 atoms, 36 k-points, bands at 2 k-points): 82 s on 16 vCPUs (AMD EPYC).", "Our DFT code, HSE06 single point, 3 runs (cell with vacuum): from 5.2 min (48 atoms, 6 k-points) to 88 min (72 atoms, 4 k-points) on 16 vCPUs (AMD EPYC), summing to 3.0 h.", "Our DFT code, HSE06 single point (96 atoms, 2 k-points, cell with vacuum): 11 min on 32 vCPUs (AMD EPYC).", "Together these used 67 vCPU-hours.", "These runs were for 5 cuts of its faces together."]}}